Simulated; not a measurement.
{"formula": "SrAgNiF6", "space_group": "P2_1/c", "property": "magnetic ground state among collinear orders", "method": {"name": "r²SCAN+U (U = 2.4 eV on Ni)", "program": "dft", "known_error": "On oxides and halides with a U in our tests, it told rightly whether a magnet has a net moment or is an antiferromagnet in 158 of 184, missed measured ordered moments by 0.3 μB on average, and gave an order to 10 of 11 that really have none. Its competing phases and elements may have used any of our builds. Put on one zero, their energies agreed within 0.13 meV per atom in nine of ten, but about one magnetic run in fifty ended in another state."}, "notes": ["The moments are spins alone, and a site's is that within a sphere whose radius is about 0.4 of its atom's shortest bond.", "A label such as F2 counts that element's sites, in the structure's order.", "With a U, an order of the d orbitals can distort a crystal far more than it really does."], "caution": "Some of these results are doubtful; see the notes after them.", "values": {"magnetic_order": "ferrimagnetic", "kind_of_order_is_decided_in_this_method": true, "net_moment_μB_per_formula_unit": 1.0, "magnetisation_T": 0.094, "site_moments_μB": {"Ag": -0.53, "Ni": 1.66, "F2": -0.08, "F5": -0.07, "F3": -0.03, "F4": -0.05}, "list_of_orders_from_another_structure_or_filling": [{"order": "parallel spins on Ni with Ag opposed", "energy_meV_per_magnetic_atom": 0}, {"order": "spins opposed in 2/3 of the Ni–Ni pairs at 5.44 Å", "energy_meV_per_magnetic_atom": 44}, {"order": "spins opposed in 1/3 of the Ni–Ni pairs at 5.44 Å", "energy_meV_per_magnetic_atom": 46}, {"order": "spins opposed in all of the Ni–Ni pairs at 5.44 Å", "energy_meV_per_magnetic_atom": 70}]}, "structure": {"cell": {"a": 5.711, "b": 9.956, "c": 8.741, "beta": 94.18}, "sites": [["Ag", "4e", 0.2412, 0.2175, 0.4889], ["Sr", "4e", 0.2647, 0.584, 0.3352], ["Ni", "4e", 0.2428, 0.5761, 0.7393], ["F", "4e", 0.0418, 0.0604, 0.6542], ["F", "4e", 0.0786, 0.7429, 0.6422], ["F", "4e", 0.1393, 0.079, 0.0881], ["F", "4e", 0.4083, 0.0761, 0.3416], ["F", "4e", 0.4348, 0.697, 0.8798], ["F", "4e", 0.487, 0.6059, 0.5989]], "relaxed_in": "r²SCAN+U (U = 2.4 eV on Ni)", "starting_structure": "a calculated one from the Alexandria database"}, "ground_state": {"method": "r²SCAN+U", "program": "dft", "energy_above_hull_meV_per_atom": 90}, "notes_on_the_results": {"notes": ["By their coarse meshes of k-points, the list's energies can be several meV off.", "The runs in the list of orders had another structure, spin state or filling of the orbitals than the ground state, so their energies don't measure the coupling of its spins.", "The crystal's relaxation began in space group P-31c with 18 atoms in the primitive cell, and didn't keep that symmetry.", "Spins are opposed in all of the Ag–Ni pairs at 3.65 Å and in all at 3.88 Å. The pairs that F bridges at over 140° are Ag–F–Ni at 3.91 to 4.21 Å (142 to 145°), all opposed.", "This is the lowest state found from 15 collinear starts. The list's distances and energies, per Ag or Ni atom, are from rougher runs with fewer k-points, on the structure to which parallel spins first relaxed. With the two compared states relaxed and with the full k-points, the best other state whose large spins aren't parallel (spins opposed in 1/3 of the pairs at 5.44 Å) lies 17.1 meV per Ag or Ni atom higher. The best other state turns over less often than the simplest orders do, as with two layers up and two down, or unevenly, as with one spin in four. Against parallel spins, the lowest of the simplest lies at +70 meV per Ag or Ni atom in the rougher runs. The list leaves out further states, from +72 up.", "Parallel spins gain 124 meV per Ag or Ni atom on leaving the crystal's symmetry, under which the electrons share a degenerate level's orbitals equally. That comes from filling some of those orbitals rather than others, together with the distortion, and mostly from the filling if the atoms hardly move.", "The electrons with a U may settle in several states, and this is the lowest that a search found in this cell. The orbitals with a U have less symmetry than the starting structure, and the atoms were free to follow.", "The crystal has moments on Ag, which has no U, and in our tests on such compounds the gap in r²SCAN+U was typically a third of HSE06's."]}}